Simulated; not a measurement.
{"material": "amorphous Hf₅₈Sr₂₉Al₇Zr₆ oxide", "nominal_atomic_percent": {"Al": 2.62, "Hf": 21.68, "O": 62.62, "Sr": 10.84, "Zr": 2.24}, "how_its_cells_were_made": "The learned potential PET-MAD-S 1.6 cooled 6 melts of about 99 atoms (starting temperature 4200 to 4500 K) at 93 to 99 K/ps, with its pressure corrected to DFT's, to 45% of their starting temperature, and then to 300 K in a few ps. VASP, in r²SCAN+rVV10 without spin, then relaxed each glass's atoms and volume at 0 K. Springs kept the hot anions from pairing. So fast a quench leaves more disorder than a real glass has, and the composition may really crystallise or unmix.", "cell": "Number 5 of 6. One cell's values scatter about the glass's.", "atoms_in_the_cell": {"Al": 2, "Hf": 22, "O": 62, "Sr": 11, "Zr": 2}, "structure": {"method": "A learned potential's quench, last relaxed in r²SCAN+rVV10 by our DFT code.", "cubic_cell_side_angstrom": 11.118, "positions_angstrom": {"Al": [[6.45, 1.65, 8.08], [2.92, 1.62, 4.47]], "Hf": [[1.49, 1.71, 11.03], [9.16, 4.78, 4.01], [3.29, 3.99, 2.33], [6.48, 3.77, 1.87], [9.65, 7.94, 1.52], [9.33, 1.69, 10.04], [4.3, 9.57, 3.66], [10.15, 1.38, 2.49], [7.41, 10.9, 1.66], [10.85, 9.93, 9.48], [2.69, 5.56, 7.32], [4.46, 1.17, 1.94], [1.05, 4.04, 5.05], [5.59, 6.84, 9.63], [8.65, 10.35, 7.2], [8.46, 5.59, 10.37], [0.37, 3.94, 8.9], [10.75, 1.55, 6.29], [1.27, 9.78, 1.7], [7.81, 9.14, 9.94], [4.37, 6.85, 1.56], [9.99, 10.16, 4.43]], "O": [[4.34, 2.53, 3.58], [1.64, 2.0, 5.91], [2.65, 5.89, 1.89], [2.81, 10.63, 7.82], [5.26, 5.6, 0.16], [5.35, 10.51, 2.02], [6.81, 10.55, 10.89], [8.59, 0.33, 3.32], [4.07, 1.13, 5.78], [2.8, 5.11, 5.19], [5.05, 5.07, 2.71], [1.93, 2.98, 3.54], [6.85, 0.04, 7.41], [5.93, 9.92, 4.72], [10.26, 2.43, 8.07], [0.8, 4.61, 7.0], [8.97, 1.0, 0.8], [9.85, 5.17, 8.89], [0.06, 0.69, 9.98], [6.49, 2.71, 6.68], [7.97, 9.02, 2.14], [7.02, 5.54, 8.94], [7.33, 3.88, 3.69], [2.93, 8.79, 2.23], [10.06, 6.44, 0.15], [0.12, 5.42, 4.03], [4.82, 1.44, 8.76], [3.26, 0.83, 0.35], [2.12, 3.44, 0.77], [9.0, 0.67, 5.85], [7.64, 2.33, 9.19], [4.67, 3.07, 1.07], [0.56, 7.82, 1.71], [8.73, 9.08, 5.62], [0.34, 8.97, 5.15], [11.07, 0.74, 4.3], [6.51, 1.68, 2.08], [9.01, 6.42, 2.79], [9.97, 3.28, 2.67], [0.76, 8.51, 8.51], [8.94, 10.97, 9.19], [9.67, 9.15, 10.95], [8.5, 5.79, 5.59], [3.17, 9.18, 5.29], [5.08, 7.73, 3.2], [6.07, 8.7, 8.91], [10.8, 3.12, 10.7], [1.91, 5.24, 9.26], [3.11, 0.27, 3.27], [4.14, 7.85, 10.9], [1.36, 9.7, 10.88], [3.64, 3.69, 7.36], [0.72, 0.76, 1.56], [10.91, 10.7, 7.26], [9.04, 8.66, 8.35], [4.31, 6.35, 8.2], [1.85, 7.25, 6.63], [1.95, 2.42, 9.12], [7.9, 4.23, 0.58], [10.17, 3.31, 5.4], [10.49, 9.75, 2.56], [7.49, 7.35, 10.82]], "Sr": [[1.82, 7.25, 4.04], [4.35, 10.22, 10.22], [10.24, 7.04, 6.93], [4.98, 9.76, 6.89], [1.61, 7.29, 10.55], [4.09, 3.78, 9.9], [6.74, 1.18, 4.82], [0.17, 4.87, 1.47], [8.32, 4.04, 7.32], [7.29, 7.75, 4.15], [5.18, 4.2, 5.33]], "Zr": [[3.22, 1.65, 7.52], [1.59, 9.29, 6.76]]}}, "density": {"method": "The volume that VASP's r²SCAN+rVV10 gave after the learned potential's quench.", "known_error": "It was 4% from the measured density (root mean square) in 45 oxide glasses and dense films.", "g_per_cm3": 7.39}, "thermal_conductivity": {"method": "Calculated by the harmonic theory of Allen and Feldman, in r²SCAN+rVV10 without spin, by our plane-wave PAW DFT code. That relaxed the cell's atoms again at its volume, to 0.003 eV/Å, and found its force constants by perturbation theory, at 500 eV and Γ. They were interpolated to 4×4×4 wavevectors, with the long-ranged forces of the Born charges. A mode's diffusivity sums its couplings to the others by the heat flux, and we gave that sum's delta function a Gaussian's standard deviation of 1 meV, which is four spacings of the lower half of the modes. The modes have Bose–Einstein statistics, and the structure is frozen at every temperature. Anharmonicity, the long free paths of sound waves, any electrons' heat and a film's interfaces are left out.", "known_error": "It usually reads low, and it failed its check on films. For about 55 bulk oxide glasses at room temperature, it gave a median 0.8 of the measured value, and 0.65 to 1.1 for eight in ten. About a quarter of those were measured as diffusivities, which we multiplied by our own heat capacities. For 19 oxide and nitride films the median was 0.8 too, but that range was 0.5 to 1.6, and it predicted the changes between one laboratory's films no better than assuming none. In–Zn and In–Ga–Zn oxides read 0.45 to 0.75, and no oxide of Hf or Zr could be checked. Other temperatures are nearly unchecked, and the cold values can be much lower still, as Si₃N₄'s was at 100 K.", "at_300_k_w_per_m_k": 0.708, "along_x_y_and_z_at_300_k_w_per_m_k": [0.698, 0.701, 0.726], "by_temperature_w_per_m_k": {"100 K": 0.379, "150 K": 0.505, "200 K": 0.597, "250 K": 0.662, "300 K": 0.708, "400 K": 0.765, "500 K": 0.796, "600 K": 0.814}}, "dielectric_response": {"method": "Perturbation theory in r²SCAN+rVV10 by our DFT code, on a shifted 2×2×2 mesh, with the ions' part from the harmonic modes at Γ. One soft mode can dominate that part in a cell.", "known_error": "These weren't themselves checked against measurements. In 356 oxide cells both constants were a median 2% above those of a method in VASP, whose static constant erred by about 25% against measured oxides. That one was 1.6 to 1.8 times too high for five of nine films with much La or Zr, and only 0.4 to 0.6 of the four highest measured constants, those of Nb₂O₅, SrTa₂O₆, LaLuO₃ and a bismuth borate.", "electronic_dielectric_constant": 3.85, "static_dielectric_constant": 17.2, "mean_born_charges_e": {"Al": 2.81, "Hf": 4.71, "O": -2.38, "Sr": 2.57, "Zr": 5.06}}, "run_times": ["r²SCAN+rVV10 relaxation, perturbation theory with a field and Allen–Feldman sums in our DFT code (99 atoms): 792 s on 16 vCPUs (AMD EPYC)."]}